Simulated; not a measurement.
{"formula": "Ga4AsP3", "space_group": "P-43m", "property": "core-level binding energy in X-ray photoemission", "of": {"line": "P 2p3/2"}, "method": {"name": "HSE06 without the valence electrons' spin–orbit coupling, with a core electron taken out of one atom in a supercell of 32 atoms, and the valence electrons relaxed (ΔSCF)", "program": "dft", "known_error": "In our tests without moments, this calculation in HSE06 missed 25 measured lines of B to Ti by 0.45 eV on average, mostly on the low side."}, "notes": ["The hole leaves the supercell charged. The DFT code adds 0.24 eV for its periodic images, with the electrons' permittivity of 9.8 that it gives in r²SCAN.", "Counted from the valence band's top, an energy tells as much of that top as of the atom's charge, and a spectrum that is counted from the Fermi level would lie higher.", "The energies are the calculation's own, with no measured line to set their scale. In the supercell, the DFT code's search for a lower state of the electrons was off. Satellites, vibrations and surfaces are left out.", "The remaining notes are on the crystal's structure and ground state.", "The gap in r²SCAN is typically 20 to 30% too narrow, by our tests."], "structure": {"cell": {"a": 5.505}, "sites": [["Ga", "4e", 0.2542, 0.2542, 0.2542], ["As", "1a", 0, 0, 0], ["P", "3c", 0, 0.5, 0.5]], "relaxed_in": "r²SCAN", "starting_structure": "an ordered model of a disordered alloy, made by putting other elements into a structure from the Materials Project or the Crystallography Open Database and relaxing it with the learned potential PET-OMat"}, "values": {"binding_energy_from_the_valence_band_top_eV": 128.09, "counted_from": "the valence band's top"}, "ground_state": {"method": "r²SCAN", "program": "dft", "energy_above_hull_meV_per_atom": 6, "magnetic_order": "none"}, "notes_on_the_results": {"notes": ["The same calculation in plain r²SCAN gives 130.17 eV. Part of that difference is the core's own, and alike in all of the element's crystals."]}, "run_times": {"this_property": ["HSE06 single point (8 atoms, 108 k-points): 14 s on 16 vCPUs (AMD EPYC).", "r²SCAN DFPT permittivity and Born charges with their ground state (8 atoms, 108 k-points, 500-point k-mesh for the density and further k-points of its own for the field's response): 48 s on 4 vCPUs (AMD EPYC).", "pydefect, image-charge correction: 3 s on 4 vCPUs (AMD EPYC).", "HSE06 ΔSCF core-level binding energy from a ground state and a spin-polarised core-hole run (32 atoms, 3×3×3 k-mesh): 12 min on 16 vCPUs (AMD EPYC).", "r²SCAN single point (8 atoms, 108 k-points): 7 s on 4 vCPUs (AMD EPYC).", "r²SCAN ΔSCF core-level binding energy from a ground state and a spin-polarised core-hole run (32 atoms, 3×3×3 k-mesh): 34 s on 16 vCPUs (AMD EPYC).", "Together these used 3.6 vCPU-hours."]}}